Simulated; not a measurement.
{"formula": "Ho3Au3Sb4", "space_group": "I-43d", "property": "lattice thermal conductivity", "of": {"temperature_K": 600}, "method": {"name": "the phonons' Boltzmann equation with three-phonon, four-phonon and isotope scattering, and wave-like tunnelling between branches, on forces from r²SCAN", "program": "Our DFT code, phono3py 4.13 and FourPhonon 1.3, with our own scripts for the force constants", "known_error": "In our test of r²SCAN near 300 K on 44 crystals that are bonded in three dimensions, it lay typically 13% above single crystals' measured values and 50% above polycrystals', and one in ten was off by a factor of 2."}, "notes": ["The crystal is taken as perfectly ordered, and any mixing of its elements on one kind of site, as in a solid solution, would usually lower the conductivity, and greatly if their masses differ widely.", "The conductivity is a mean over directions, for the perfect lattice as it is at 0 K, whether or not that survives to this temperature.", "The force constants were fitted to the forces in 50 randomly displaced supercells, with Born charges found by perturbation theory in our DFT code with r²SCAN.", "The strongest bonds set the cubic forces' share, which says little of a loosely held atom.", "The carriers' medians are weighted by the heat that each mode carries, and that of the free path needn't be the product of the other two. These medians follow whichever modes still carry the heat, so more scattering can raise them.", "Branches are counted from the lowest at each wavevector.", "The phonons' mesh has 343 wavevectors, and a listed mode's share of the heat is that of all its equivalent wavevectors together. The modes nearest Γ also stand for the longer waves that the mesh misses, so their shares, and those of the lowest frequencies, depend on the mesh.", "Tunnelling between branches is in the conductivity, and is left out of the shares of the heat and of the medians.", "The 4f levels of Ho, which scatter phonons and hold heat in a real crystal, are left out.", "Wavevectors q are in the reciprocal axes of the conventional cell.", "Our tests of these vibrations against measurement had no crystal with a partly filled 4f shell in the core.", "The values leave out spin–orbit coupling.", "The remaining notes are on the crystal's structure and ground state.", "Ho is calculated as trivalent, with its 4f electrons held in the core, so their moment and levels are left out. Its PAW file is pslibrary's, regenerated with an added f projector that was set by agreement with VASP.", "The ground state's values with spin–orbit coupling are our DFT code's without it, plus the changes that VASP finds in r²SCAN, since our DFT code can't add it with our PAW files that hold 4f electrons in the core."], "caution": "The crystal's structure or ground state is in some doubt; see the notes after the results.", "values": {"conductivity_W_per_m_K": 0.67, "isotopically_pure_conductivity_W_per_m_K": 0.68, "conductivity_in_100_nm_grains_W_per_m_K": 0.53, "frequency_below_which_heat_is_carried_in_100_nm_grains_cm-1": {"50%": 28, "90%": 76}, "percent_of_heat_by_the_lowest_three_branches_in_100_nm_grains": 78, "lattice_thermal_diffusivity_mm2_per_s": 0.39, "isochoric_heat_capacity_MJ_per_m3_K": 1.72, "heat_carriers": {"median_free_path_nm": 20, "median_speed_km_per_s": 1.8, "median_lifetime_ps": 11, "percent_of_heat_capacity_that_carries_half_the_heat": 0.26}, "frequency_below_which_heat_is_carried_cm-1": {"50%": 25, "90%": 68}, "percent_of_heat_by_frequency_cm-1": {"0 to 20": 30, "20 to 30": 32, "30 to 40": 15, "40 to 50": 9, "50 to 60": 2, "60 to 70": 4, "70 to 80": 2, "80 to 90": 1, "90 to 100": 1, "over 100": 5}, "percent_of_heat_by_branch": {"1": 31, "2": 25, "3": 28, "4": 1, "5": 1, "6": 1, "7 to 60": 15}, "modes_that_carry_the_most_heat": [{"branch": 1, "at": "q = (1/7, 1/7, 0)", "equivalent_wavevectors": 12, "frequency_cm-1": 13, "speed_km_per_s": 1.8, "lifetime_ps": 50, "percent_of_heat": 17.0}, {"branch": 3, "at": "q = (1/7, 1/7, 0)", "equivalent_wavevectors": 12, "frequency_cm-1": 25, "speed_km_per_s": 3.5, "lifetime_ps": 14, "percent_of_heat": 16.1}, {"branch": 2, "at": "q = (1/7, 1/7, 0)", "equivalent_wavevectors": 12, "frequency_cm-1": 14, "speed_km_per_s": 2.0, "lifetime_ps": 25, "percent_of_heat": 9.7}, {"branch": 3, "at": "q = (2/7, 1/7, 1/7)", "equivalent_wavevectors": 24, "frequency_cm-1": 41, "speed_km_per_s": 2.7, "lifetime_ps": 5.3, "percent_of_heat": 5.7}, {"branch": 3, "at": "q = (2/7, 0, 0)", "equivalent_wavevectors": 6, "frequency_cm-1": 34, "speed_km_per_s": 3.2, "lifetime_ps": 11, "percent_of_heat": 5.0}, {"branch": 2, "at": "q = (2/7, 1/7, 1/7)", "equivalent_wavevectors": 24, "frequency_cm-1": 22, "speed_km_per_s": 1.7, "lifetime_ps": 11, "percent_of_heat": 4.8}, {"branch": 1, "at": "q = (2/7, 1/7, 1/7)", "equivalent_wavevectors": 24, "frequency_cm-1": 22, "speed_km_per_s": 1.6, "lifetime_ps": 9.4, "percent_of_heat": 3.7}, {"branch": 2, "at": "q = (3/7, 2/7, 1/7)", "equivalent_wavevectors": 48, "frequency_cm-1": 32, "speed_km_per_s": 1.3, "lifetime_ps": 5.4, "percent_of_heat": 2.4}], "heat_capacity_weighted_anharmonic_linewidth_percent_of_frequency": 3.7, "cubic_forces_at_classical_thermal_displacements_percent_of_harmonic": 28, "four_phonon_percent_of_heat_carrying_phonons_scattering": 9, "tunnelling_percent_of_conductivity": 19}, "structure": {"cell": {"a": 9.854}, "sites": [["Ho", "12a", 0.375, 0, 0.25], ["Au", "12b", 0.875, 0, 0.25], ["Sb", "16c", 0.0878, 0.0878, 0.0878]], "relaxed_in": "r²SCAN", "starting_structure": "a calculated one from the Materials Project"}, "ground_state": {"method": "r²SCAN", "program": "our DFT code", "energy_above_hull_meV_per_atom": 0, "magnetic_order_without_4f_moments": "none"}, "notes_on_the_results": {"notes": ["The conductivity would be 8% higher without four-phonon scattering, and unchanged in the relaxation-time approximation.", "Our own correction for the longest sound waves, which phono3py's mesh samples poorly, gives 17% of the conductivity.", "The grains' walls are taken to scatter every phonon. The conductivity in grains includes 0.13 W/(m K) of tunnelling, which was calculated again with the walls' scattering added to the modes' widths.", "Tunnelling isn't calculated again for the mean values without four-phonon scattering and with one isotope of each element, but is held at 0.13 W/(m K).", "By the fitted force constants, the lowest optical mode at Γ is 49 cm⁻¹, with 54% of its kinetic energy on Au, 35% on Ho and 11% on Sb; and the lowest mode of the waves that double the cell, at N, is 38 cm⁻¹, moving the atoms mostly across the wavevector, with 46% of its kinetic energy on Au, 34% on Ho and 20% on Sb. Under 40 cm⁻¹ the fit can be off by tens of cm⁻¹, and can hide a weak instability. A mode can be low because its atoms are heavy, so these shares needn't show which atom is held most loosely.", "A separate calculation of its harmonic spectrum, by frozen waves, found no imaginary mode at its own wavevectors.", "The remaining notes are on the crystal's structure and ground state.", "Without spin–orbit coupling, a narrow gap in r²SCAN of a compound of Sb, Te, Hg or Tl can be too wide as well as too narrow."]}, "run_times": {"this_property": ["Drawing of randomly displaced supercells: 1 s on 4 vCPUs (Intel Xeon).", "Our DFT code, r²SCAN single point, 54 runs: from 12 s (80 atoms, 2 k-points) to 94 s (100 atoms, 9 k-points) on 16 vCPUs (AMD EPYC), summing to 31 min.", "Our DFT code, r²SCAN DFPT permittivity and Born charges with their ground state (20 atoms, 4×4×4 k-mesh, 8×8×8 k-mesh for the field's response in a reduced basis): 5.0 min on 16 vCPUs (AMD EPYC).", "phono3py and FourPhonon, phonon Boltzmann transport with three-phonon scattering and randomly sampled four-phonon processes, after a fit of force constants to given forces (20 atoms, 343 three-phonon q-points): 92 s on 16 vCPUs (AMD EPYC).", "Together these used 9.9 vCPU-hours."]}}